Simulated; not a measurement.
{"formula": "SrPt3In6", "space_group": "P2_1/m", "property": "plasma frequency and Fermi velocity", "method": {"name": "r²SCAN", "program": "The DFT code and BoltzTraP2 26.3.1", "known_error": "In our tests on 28 metals, its plasma frequencies missed the measured ones by 13% in the median and were mostly too high, most of all in the magnets Fe and FeSn, at 1.7 and 2.6 times the measured."}, "notes": ["BoltzTraP2 interpolated the bands from 6860 irreducible k-points. The sums over the Fermi surface are at 300 K, without spin–orbit coupling. The plasma frequency is Drude's, unscreened. All electrons are taken to have one mean free path λ, which isn't calculated. Correlations that make electrons heavier are left out."], "values": {"plasma_frequency_eV": 4.03, "rms_fermi_velocity_1e5_m_per_s": 5.94, "resistivity_times_mean_free_path_1e-16_ohm_m2": 19.1, "lowest_plasma_frequency_eV": 3.29, "highest_plasma_frequency_eV": 5.12, "resistivity_times_mean_free_path_along_best_axis_1e-16_ohm_m2": 12.2, "resistivity_times_mean_free_path_along_worst_axis_1e-16_ohm_m2": 27.6}, "structure": {"cell": {"a": 10.126, "b": 4.443, "c": 10.441, "beta": 95.21}, "sites": [["Sr", "2e", 0.082, 0.25, 0.2247], ["Pt", "2e", 0.1287, 0.25, 0.6535], ["Pt", "2e", 0.4887, 0.25, 0.343], ["Pt", "2e", 0.7057, 0.25, 0.979], ["In", "2e", 0.1574, 0.25, 0.9206], ["In", "2e", 0.367, 0.25, 0.5582], ["In", "2e", 0.4486, 0.25, 0.0834], ["In", "2e", 0.6608, 0.25, 0.7127], ["In", "2e", 0.7277, 0.25, 0.2451], ["In", "2e", 0.8857, 0.25, 0.516]], "relaxed_in": "r²SCAN", "starting_structure": "a calculated one from the Alexandria database"}, "ground_state": {"method": "r²SCAN", "program": "dft", "energy_above_hull_meV_per_atom": 63, "magnetic_order": "none"}, "notes_on_the_results": {"notes": ["The plasma frequency is 5.12 eV along b, 3.42 along [101] and 3.29 at 2° from [10−1], with a root mean square of 4.03. On their own k-mesh, these sums have 0.41 states per eV and atom at the Fermi level.", "The resistivity times λ is 12.2 × 10⁻¹⁶ Ω m² along b, 25.9 normal to the bc plane and 27.6 along c, with a harmonic mean of 19.1."]}, "run_times": {"this_property": ["r²SCAN single point with band energies, 22 runs (20 atoms, 108 k-points): from 37 s (bands at 56 k-points) to 2.9 min (bands at 320 k-points) on 16 vCPUs, summing to 42 min.", "BoltzTraP2, band interpolation and Boltzmann transport, 5 runs (20 atoms): from 3 s (11 bands, 56 irreducible k-points) to 34 s (12 bands, 2,434 irreducible k-points) on 4 vCPUs (AMD EPYC), summing to 51 s.", "BoltzTraP2, band interpolation and Boltzmann transport (20 atoms, 12 bands, 6,860 irreducible k-points): 1.9 min on 32 vCPUs (AMD EPYC).", "Together these used 12 vCPU-hours."]}}